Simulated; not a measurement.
{"step": "Ir(Cp)* + O* → Ir(cyclo[CCHCHCHCH])* + OH*", "abbreviations": {"Cp": "cyclopentadienyl, C5H5"}, "face": "Ir(100)", "about": "Part of a network of reactions for the thermal atomic layer deposition of Ir on itself. The slab was cut from the crystal at rev-vdW-DF2's lattice (a = 3.859 Å), and is 7.7 Å thick, with its lowest 60% of atoms held. In rev-vdW-DF2 its surface energy is 22% above that of the lowest face that was tried, (111). In rev-vdW-DF2's tests of this slab with Cl, CO and an adatom, a finer k-mesh than the energies' moved an energy of adsorption by up to 0.009 eV (0.5%), a wider cell (where the site was the same) by 0.02 eV (0.9%), and more held layers by 0.06 eV (3.3%), where the percentages are of those energies' mean size. This face is as it was cut. A real clean Ir(100) takes on a denser, nearly hexagonal top layer, which many adsorbates undo, and which wasn't calculated.", "method": "Plane-wave PAW DFT in our DFT code. rev-vdW-DF2 made the structures and vibrations, from starts that learned potentials proposed, and r²SCAN+rVV10, optB88-vdW and RPBE are single points on those structures. optB88-vdW is close kin to rev-vdW-DF2, so their agreement shows little, and RPBE has no dispersion, so it binds large fragments too weakly. A star marks what is adsorbed. Each fragment is alone in its cell on a clean face, where a film that grows is crowded and rough. Energies are electronic, with no zero-point energy unless they say so. The slab is Ir80, with its lowest 48 atoms held, in a cell of 1.19 nm² by 25 Å, with a dipole correction. Its k-mesh is 2×2 shifted for structures and 3×3 shifted for energies, which are extrapolated from a Gaussian smearing of 0.2 eV. Each energy had a search for lower electronic states. rev-vdW-DF2's also tested for a magnet, and the other methods have spin only where it found one. Wavenumbers are with the slab held still, so by the reduced mass the stretch of a bond to one of its atoms is too low, by up to about half where that atom is much the lighter. Reactants and products are each at their lowest found, and apart, from runs that aren't among those timed here. Atoms count as bonded within 1.22 times the sum of their covalent radii plus 0.1 Å, and hollows of different stacking aren't told apart.", "search": "The learned potential PET-MAD began 18 scans and 40 guesses with the bonds half made, and refined the lowest, which it also tried at 24 other places. Another learned potential climbed from 32 copies of the lowest tops. DFT tried 2 of the lowest paths, and a lower one may exist. Moves between sites and conformers are taken to be faster than the step. One calculator jumped between all these structures, which is the likely cause of any warning on its trajectory's energy.", "known_errors": ["Against 15 barriers of small molecules on Ru, Rh, Ir and NiAl, derived from measurements (three are those of functionals that match molecular beams, one of them RPBE), the mean absolute error was 0.41 eV (46% of the mean size) in rev-vdW-DF2, 0.50 (55%) in r²SCAN+rVV10, 0.35 (39%) in optB88-vdW and 0.16 (18%) in RPBE. On average rev-vdW-DF2 put the 7 from the gas 0.56 eV (77%) too low, the 5 splittings on the surface 0.29 eV (31%) too low and the 3 recombinations 0.28 eV (22%) too high. In rev-vdW-DF2, 29 differences between them of over 0.2 eV (0.87 on average) were 58% off, and 86% had the right sign. So rev-vdW-DF2 missed our pass mark (0.2 eV and 25%, with differences under 50% off and 85% right in sign). RPBE met it. Trends between faces are barely tested. No measured case had a halogen, a precursor or a large ligand, or was on Mo or a silicide.", "In all 26 whole reactions that were checked against tabulated enthalpies (of metal halides, carbonyls and RuO₄), all four methods put the way from the gaseous precursor to the film too far uphill, by a mean 1.6 to 1.9 eV a molecule (47% to 57% of the mean size). Their spread doesn't show this error, and how it's shared among the steps is unknown.", "A random 162 steps were searched again on PET-MAD alone, about three times as hard and from another seed. In rev-vdW-DF2 its top was over 0.1 eV lower (about 14% of a typical barrier) in 24, and that much higher in 11. Only 10 of the lower ones were converged saddles that lead to the products, and those were at most 0.5 eV lower.", "As a test of the program alone, VASP made r²SCAN+rVV10 single points on the same structures for 1099 steps of smaller fragments without spin. Its barriers differed from our DFT code's by a mean 0.004 eV (0.6% of their mean size), and by at most 0.03."], "outcome": "The top is a saddle that was converged on DFT's forces, with a negative curvature along its mode. DFT relaxations from its two sides gave the structures before and after it. Those could stop at 0.05 eV/Å, so either may be a shelf and no true minimum.", "top_above_the_reactants_eV": {"rev-vdW-DF2": 1.45, "r²SCAN+rVV10": 1.51, "optB88-vdW": 1.54, "RPBE": 1.82, "range": "0.37 eV, 23% of their mean size (0.09 eV without RPBE)"}, "reaction_energy_eV": {"rev-vdW-DF2": 0.15, "r²SCAN+rVV10": 0.04, "optB88-vdW": 0.27, "RPBE": 0.85, "range": "0.81 eV, 247% of their mean size (0.23 eV without RPBE)", "signs": "agree"}, "rates": {"about": "By transition-state theory, at kT/h over the highest in free energy of the top and the two sides, with no tunnelling, diffusion or count of equivalent paths. Where two fragments meet, a constant is per site, and is to be multiplied by both coverages. The adsorbate's atoms vibrate harmonically on a rigid slab, with imaginary modes and those under 50 cm⁻¹ raised to that, which understates the entropy of what is loosely bound.", "°C": [200, 300, 400], "forward": {"rev-vdW-DF2_zero_point_change_to_the_top_eV": -0.17, "rev-vdW-DF2_prefactor_over_the_top_at_300_°C_per_s": "8.5e+11", "log10_rate_constant_per_s": {"rev-vdW-DF2": [-1.7, 0.7, 2.4], "r²SCAN+rVV10": [-2.4, 0.2, 1.9], "optB88-vdW": [-2.7, -0.1, 1.7], "RPBE": [-5.7, -2.6, -0.4], "range": [4.0, 3.3, 2.8], "range_without_RPBE": [1.0, 0.8, 0.7]}}, "backward": {"rev-vdW-DF2_zero_point_change_to_the_top_eV": -0.11, "rev-vdW-DF2_prefactor_over_the_top_at_300_°C_per_s": "1.3e+13", "log10_rate_constant_per_s": {"rev-vdW-DF2": [0.4, 2.6, 4.2], "r²SCAN+rVV10": [-1.4, 1.2, 3.0], "optB88-vdW": [0.7, 2.9, 4.4], "RPBE": [3.9, 5.5, 6.7], "range": [5.3, 4.3, 3.7], "range_without_RPBE": [2.1, 1.7, 1.4]}}}, "in_rev-vdW-DF2": {"apart": {"Ir(Cp)*": "Ir to 4 Ir", "O*": "O to 2 Ir", "Ir(cyclo[CCHCHCHCH])*": "Ir to 4 Ir; C to 1 Ir (×4)", "OH*": "O to 2 Ir"}, "along_the_path": {"before": {"eV_against_the_top_on_the_structures_mesh": -1.44, "parting_C2–H3_Å": 1.09, "forming_H3–O12_Å": 3.37, "bonded": "Ir to 4 Ir; O to 2 Ir"}, "top": {"eV_against_the_top_on_the_structures_mesh": 0.0, "parting_C2–H3_Å": 1.38, "forming_H3–O12_Å": 1.29, "bonded": "Ir to 4 Ir; C to 1 Ir; O to 2 Ir"}, "after": {"eV_against_the_top_on_the_structures_mesh": -0.7, "parting_C2–H3_Å": 2.35, "forming_H3–O12_Å": 0.98, "bonded": "Ir to 4 Ir; C to 1 Ir; O to 2 Ir"}}, "at_the_top": {"bonds_to_the_slab_Å": {"Ir1–Ir(s)": [2.49, 2.63, 2.64, 2.68], "C2–Ir(s)": [2.22], "O12–Ir(s)": [2.03, 2.03]}, "own_bonds_Å": {"Ir1–C2": 2.35, "C2–H3": 1.38, "Ir1–C4": 2.25, "C2–C4": 1.48, "Ir1–C6": 2.23, "C4–C6": 1.43, "Ir1–C8": 2.25, "C6–C8": 1.44, "Ir1–C10": 2.28, "C2–C10": 1.47, "C8–C10": 1.43}, "bader_charge_e": -0.5, "bader_charges_e": {"Ir1": 0.18, "C2": -0.26, "C4": -0.08, "C6": -0.09, "C8": -0.09, "C10": -0.07, "O12": -0.86}, "work_function_eV": {"clean": 5.81, "with_it": 4.73}, "d_band_centre_of_the_bonded_atoms_when_clean_eV": -2.02, "largest_move_of_a_slab_atom_Å": 0.13, "wavenumbers_cm-1": "1558i 82 100 106 126 141 172 288 305 316 345 407 509 532 576 786 792 802 829 885 890 949 1005 1032 1063 1093 1130 1243 1278 1314 1366 1371 3121 3123 3143 3154", "structure_Å": "Ir1 0.00 0.00 1.77; C2 1.57 1.68 2.26; H3 2.35 2.79 1.95; C4 0.25 1.95 2.85; H5 -0.35 2.83 2.62; C6 -0.10 0.94 3.80; H7 -1.00 0.91 4.40; C8 0.96 -0.03 3.80; H9 1.00 -0.93 4.41; C10 1.95 0.40 2.87; H11 2.87 -0.13 2.64; O12 2.73 3.95 1.54; Ir(s) -1.31 -1.30 0.11; Ir(s) -1.36 1.46 0.04; Ir(s) 1.45 -1.34 0.04; Ir(s) 1.46 1.44 0.05; Ir(s) 1.36 4.20 0.06; Ir(s) 4.17 4.11 0.12"}}, "doubts": ["Some of these results are doubtful; see the notes after them."], "notes_on_the_results": {"doubts": ["Ir(cyclo[CCHCHCHCH])* has a ring that lies on the slab, and holds its Ir by only one carbon, so it's well on the way to splitting."]}, "run_times": ["a search for a fragment's poses with the learned potential PET-MAD (91 atoms): 735 s on 16 vCPUs (Intel Xeon).", "a search for a step's saddles with the learned potential PET-MAD (92 atoms): 1,034 s on 16 vCPUs (Intel Xeon).", "rev-vdW-DF2 search for a saddle and its ends in our DFT code, with the learned potential PET-MAD choosing the steps (92 atoms): 2,442 s on 16 vCPUs (Intel Xeon).", "rev-vdW-DF2 relaxation of a slab in our DFT code (80 atoms): 58 s on 16 vCPUs (Intel Xeon).", "rev-vdW-DF2 single point on a slab in our DFT code, with a search for lower electronic states, 3 runs (80 to 92 atoms): 29 to 641 s each on 16 vCPUs (AMD EPYC).", "r²SCAN+rVV10 single point on a slab in our DFT code, with a search for lower electronic states, 2 runs (80 to 92 atoms): 193 to 482 s each on 16 vCPUs (AMD EPYC, Intel Xeon).", "optB88-vdW single point on a slab in our DFT code, with a search for lower electronic states, 2 runs (80 to 92 atoms): 49 to 145 s each on 16 vCPUs (AMD EPYC, Intel Xeon).", "RPBE single point on a slab in our DFT code, with a search for lower electronic states, 2 runs (80 to 92 atoms): 56 to 59 s each on 16 vCPUs (AMD EPYC).", "searches for saddles and their ends with a learned potential, and not DFT (92 atoms): 21 s on one shared H100.", "rev-vdW-DF2 force constants of an adsorbate by finite differences in our DFT code, 2 runs (92 atoms): 774 to 1,647 s each on 16 vCPUs (AMD EPYC, Intel Xeon)."]}